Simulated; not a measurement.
{"formula": "Cu8TeS5", "space_group": "F-43m", "property": "orbital make-up of the electronic states", "method": {"name": "r²SCAN, with Löwdin's projections of the states", "program": "our DFT code", "known_error": "In our tests on 61 crystals, our DFT code and VASP agreed within 0.05 eV on a centre and 1 point on a share nine times in ten, but another choice of orbitals often changes a share by 10 to 60% of itself, and typically moves a centre by 0.1 eV, or by 0.3 for an early metal's d and 0.7 for a metal's p."}, "notes": ["Our DFT code projects the states on free atoms' orbitals, made orthogonal by Löwdin's method, and our own script averages over energy, so counts and shares are approximate.", "A shell's centre is the mean energy of the middle 80% of its filled states, over all its element's atoms, and its marks are the means around their 10% and 90% points. Its count includes its share of the bonds, so a formally empty shell has one too.", "Energies are from the Fermi level, and states are counted down to −12 eV, or −17 for Te 5s, Te 5p and S 3p. A shell may have gaps between its marks, so its centre is a mean and needn't be a level. Weight in a distant band can pull a mark far out, and the centre too.", "Densities of states are of both spins, and are converged to about 5%, except beside narrow peaks and in dips. Those at the Fermi level are averaged over about 0.1 eV, so beside a steep edge they take in its tail.", "The rest of the states lies in shells that aren't named, such as most elements' outer s, or in no orbital, as between the atoms. Most metals' empty p shells aren't projected on, so their neighbours' counts and shares take in part of that weight.", "These states are calculated without spin–orbit coupling, which would split Te 5p."], "structure": {"cell": {"a": 9.874}, "sites": [["Cu", "16e", 0.3813, 0.3813, 0.3813], ["Cu", "16e", 0.8522, 0.8522, 0.8522], ["Te", "4a", 0, 0, 0], ["S", "4c", 0.25, 0.25, 0.25], ["S", "16e", 0.6203, 0.6203, 0.6203]], "relaxed_in": "r²SCAN", "starting_structure": "a calculated one from the Alexandria database"}, "values": {"filled_shells": {"Cu 3d": {"electrons_per_atom": 9.7, "centre_eV": -2.36, "lower_mark_eV": -4.2, "upper_mark_eV": -1.0}, "Te 5s": {"electrons_per_atom": 1.8, "centre_eV": -11.3, "lower_mark_eV": -11.3, "upper_mark_eV": -8.8}, "Te 5p": {"electrons_per_atom": 4.7, "centre_eV": -2.7, "lower_mark_eV": -4.6, "upper_mark_eV": -0.5}, "S 3p": {"electrons_per_atom": 4.9, "centre_eV": -4.14, "lower_mark_eV": -6.4, "upper_mark_eV": -0.6}}, "states_at_the_fermi_level_per_eV_per_atom": 0.29, "mean_states_per_eV_per_atom_in_ranges_from_the_fermi_level": {"−1.5 to 0 eV": 1.01, "−0.3 to 0 eV": 0.5, "0 to 0.3 eV": 0.49, "0 to 1.5 eV": 0.19}, "shares_at_the_fermi_level_percent": {"Cu 3d": 45, "S 3p": 37, "Te 5p": 13, "the rest": 5}, "states_at_the_fermi_level_per_eV_per_atom_of_its_element": {"Cu 3d": 0.23, "Te 5s": 0.005, "Te 5p": 0.53, "S 3p": 0.3}}, "ground_state": {"method": "r²SCAN", "program": "our DFT code", "energy_above_hull_meV_per_atom": 73, "magnetic_order": "none"}, "notes_on_the_results": {"notes": ["Within 1.5 eV of the Fermi level the density of states, per eV and atom and averaged over about 0.1 eV, is highest (1.35) at −0.60 eV. Within 1.5 eV of the Fermi level it is lowest (0.000) at the upper end of that range."]}, "run_times": {"this_property": ["Our DFT code, r²SCAN single point with density of states (14 atoms, 6×6×6 k-mesh, 12×12×12 k-mesh for the density of states): 20 s on 16 vCPUs (AMD EPYC)."]}}